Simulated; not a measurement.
{"formula": "Ba3Y2O6", "space_group": "I4/mmm", "property": "point defect", "of": {"defect": "Zr on Y's site"}, "method": {"name": "HSE06 supercell at one k-point, with the atoms held where r²SCAN left them after a search in PBEsol, and corrected for its size", "program": "VASP 6.6.1, with our DFT code for the band gap and the permittivities, and pydefect 0.10.1 for the correction"}, "notes": ["Charges from +1 to −1 were calculated, in a supercell of 55 atoms whose images lie 9.8 Å apart. There, at one mean-value k-point, away from Γ, VASP relaxed eleven defect structures with PBEsol, and then, with r²SCAN, the best at each charge that the defect held. A relaxation stops, often at its first step in the second functional, once it is predicted to gain under 4 meV more in the first or 8 meV in the second, and that gain is counted. One that runs out of steps may have up to 50 meV left. The size correction (after Kumagai and Oba) uses a static permittivity of 21 to 59 by axis.", "Only the nearest neighbours are listed, so longer bonds may be left out.", "The remaining notes are on the crystal's structure and ground state.", "The gap in r²SCAN is typically 20 to 30% too narrow, by our tests."], "caution": "Some of these results are doubtful; see the notes after them.", "structure": {"cell": {"a": 4.374, "c": 21.475}, "sites": [["Ba", "2a", 0, 0, 0], ["Ba", "4e", 0, 0, 0.1828], ["Y", "4e", 0, 0, 0.3987], ["O", "4e", 0, 0, 0.3001], ["O", "8g", 0, 0.5, 0.0826]], "relaxed_in": "r²SCAN", "starting_structure": "a calculated one from the Materials Project"}, "values": {"host_band_gap_eV": 3.99, "stable_charges": [1, 0], "transition_levels": [{"charges": "+1/0", "above_valence_band_eV": 3.47, "below_conduction_band_eV": 0.51}]}, "ground_state": {"method": "r²SCAN", "program": "our DFT code", "energy_above_hull_meV_per_atom": 48, "magnetic_order": "none"}, "notes_on_the_results": {"notes": ["VASP then ran HSE06 on two of the defect's structures and on the perfect cell, with the atoms held. Those are the states that were stable in r²SCAN or might become so, with any other spin that lay lowest in PBEsol but that neither of the two could hold, and the hybrid hasn't tested any other charge. The valence-band top is the perfect cell's highest level, moved by r²SCAN's step from its k-point to the true top, and the gap of 4.0 eV is HSE06's by our DFT code.", "As the Fermi level rises through the gap, the defect's charge goes from +1 to 0. (+1/0) lies 3.47 eV above the valence-band top and 0.51 eV below the conduction-band bottom. No negative state was found to be stable in the gap.", "Counting from the valence-band top, the study from r²SCAN's energies, in the same gap, has (+1/0) at 3.48 eV.", "At a charge of +1, it has 5 O at 1.95 to 2.10 Å, where Y had 5 O at 2.12 to 2.22 Å. At a charge of 0, with one unpaired electron and 44% of the atoms' spin on one Y and one Zr, it has 5 O at 2.00 to 2.12 Å, where Y had 5 O at 2.12 to 2.22 Å.", "Where Zr has a partly filled d or f shell, its levels are less sure, since its structures and spins come from semilocal functionals, and a hybrid too can misplace such a shell. At a charge of −1 the extra electrons spread widely from each of the search's usual starting structures that settled in PBEsol, whose conduction band lies too low. So four distorted starting structures were relaxed again at a k-point where that band lies 0.34 eV higher. The lowest structure that kept those electrons localised gave no such state back at the usual k-point, with its atoms held. A DX centre isn't ruled out.", "HSE06 often makes so wide a gap too narrow, by a few tenths of an eV or, in the widest, by over 2 eV, so levels may lie further from one edge or both than is given, and one just inside the true gap may be missed.", "The remaining notes are on the crystal's structure and ground state.", "Learned potentials relaxed some other structures of this formula and put them higher, and DFT didn't calculate them, so one may still be lower."], "on_the_method": {"known_error": "Twenty donors' levels were 0.13 eV from measured ones on average, but the eight deeper than 0.1 eV were 0.3 off and the worst 1.2."}}, "run_times": {"this_property": ["Our DFT code, r²SCAN single point (11 atoms, 64 k-points): 3 s on 4 vCPUs (AMD EPYC 9R45).", "Our DFT code, HSE06 single point (11 atoms, 64 k-points): 11 min on 16 vCPUs (AMD EPYC).", "Our DFT code, r²SCAN single point with band energies (11 atoms, 147 k-points, bands at 4 k-points): 9 s on 4 vCPUs (AMD EPYC).", "Our DFT code, r²SCAN DFPT Γ-point phonons, permittivity and Born charges with their ground state (11 atoms, 72 k-points, further k-points of its own for the field's response): 20 s on 16 vCPUs (AMD EPYC).", "pydefect, finite-size charge corrections, 15 runs: 2 to 3 s each on 4 vCPUs (AMD EPYC), summing to 39 s.", "Its runs, timed or not, include those on the perfect crystal, and the semilocal search for the defect's structures."]}}